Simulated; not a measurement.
{"formula": "PtIrSe4", "space_group": "P2/m", "property": "relaxed structure and formation energy", "method": {"name": "r²SCAN+rVV10", "program": "dft", "known_error": "On layered crystals in our tests, it missed measured formation enthalpies by 0.08 eV per atom and volumes by 1.9% on average. Its competing phases and elements may have used any of our builds. Put on one zero, their energies agreed within 0.13 meV per atom in nine of ten, but about one magnetic run in fifty ended in another state."}, "notes": ["A learned potential took the relaxation's first steps, and DFT finished it. No distortion of lower symmetry was looked for, except any that an order of spins or orbitals brings, so the crystal may be unstable against one.", "The values with spin–orbit coupling rest on a further run, with no atom moved. All the others leave it out.", "The hull is built from a list of measured and predicted phases of these elements, in the same method. Most of those were relaxed by a learned potential and then loosely by DFT, which in a few left the potential's cell as it was.", "In our tests the cohesive energies of 22 transition metals missed by 0.4 eV per atom on average, and a compound carries its elements' errors in proportion.", "The states at the Fermi level are averaged over about 0.1 eV.", "A label such as Se1 counts that element's sites, in the structure's order.", "The formation energy is relative to fcc Pt, fcc Ir and trigonal Se.", "Our list of phases has no other structure of this formula, so none was compared."], "structure": {"cell": {"a": 5.039, "b": 3.72, "c": 6.437, "beta": 90.45}, "sites": [["Pt", "1a", 0, 0, 0], ["Ir", "1f", 0, 0.5, 0.5], ["Se", "2m", 0.2549, 0, 0.3407], ["Se", "2n", 0.2528, 0.5, 0.8311]], "relaxed_in": "r²SCAN+rVV10", "before_relaxation": {"source": "a calculated one from the Alexandria database", "space_group": "P2/m", "cell": {"a": 5.132, "b": 3.771, "c": 6.529, "beta": 90.35}, "sites": [["Pt", "1a", 0, 0, 0], ["Ir", "1f", 0, 0.5, 0.5], ["Se", "2m", 0.2497, 0, 0.3402], ["Se", "2n", 0.2475, 0.5, 0.83]]}}, "values": {"formation_energy_eV_per_atom": -0.408, "energy_above_hull_meV_per_atom": 20, "cohesive_energy_eV_per_atom": 4.5, "band_gap_eV": 0.0, "states_at_fermi_level_per_eV_per_atom": 0.25, "unenhanced_sommerfeld_coefficient_mJ_per_K2_per_mol_of_atoms": 0.6, "density_g_per_cm3": 9.68, "volume_Å3_per_atom": 20.11, "magnetic_order": "none", "formation_energy_with_spin_orbit_eV_per_atom": -0.407, "band_gap_with_spin_orbit_eV": 0.0, "states_at_fermi_level_with_spin_orbit_per_eV_per_atom": 0.26, "dimensions_of_bonding": 2, "is_polar": false, "nearest_neighbours_Å": {"Ir–Se": 2.47, "Pt–Se": 2.51}, "neighbours": {"Pt": "6 Se (4 at 2.51 and 2 at 2.53 Å) [PtSe₆ octahedron, angles 83 to 97°]", "Ir": "6 Se (2 at 2.47 and 4 at 2.49 Å) [IrSe₆ octahedron, angles 83 to 97°]", "Se1": "2 Ir at 2.49 Å and 1 Pt at 2.53 Å", "Se2": "1 Ir at 2.47 Å and 2 Pt at 2.51 Å"}, "shortest_distances_of_other_pairs_Å": {"Pt–Ir": 3.72, "Pt–Pt": 3.72, "Ir–Ir": 3.72}, "lowest_mixture_of_other_formulas": [{"formula": "IrSe2", "space_group": "Pnma", "share_of_atoms": 0.5, "formation_energy_eV_per_atom": -0.414, "structure_is_from": "the Materials Project"}, {"formula": "PtSe2", "space_group": "P-3m1", "share_of_atoms": 0.5, "formation_energy_eV_per_atom": -0.443, "structure_is_from": "the Materials Project"}], "energy_above_that_mixture_meV_per_atom": 20}, "notes_on_the_results": {"notes": ["Through its 6 Se, Pt shares edges with 2 Pt and 4 Ir. Through its 6 Se, Ir shares edges with 4 Pt and 2 Ir.", "The strongest bonds, judged by their lengths, form layers, and the shortest contact between those is Se–Se at 3.20 Å.", "No lower state came from starting with parallel or opposed spins."]}, "run_times": {"relaxation_and_ground_state": ["The learned potential PET-MAD, first guess at the structure, which DFT may not use (6 atoms): 13 s on 4 vCPUs (AMD EPYC).", "r²SCAN+rVV10 single point, 4 runs (6 atoms): from 10 s (280 k-points, light settings) to 12 s (72 k-points, spin-polarised) on 4 vCPUs (AMD EPYC), summing to 42 s.", "r²SCAN+rVV10 single point, 8 runs (spin-polarised, light settings): from 7 s (6 atoms, 280 k-points) to 16 s (12 atoms, 144 k-points) on 16 vCPUs (AMD EPYC), summing to 86 s.", "r²SCAN+rVV10 relaxation, 2 runs (6 atoms): 13 s (280 k-points, 7 steps) and 27 s (700 k-points, 6 steps) on 16 vCPUs (AMD EPYC).", "r²SCAN+rVV10 single point with band energies (6 atoms, 336 k-points, bands at 484 k-points): 10 s on 16 vCPUs (AMD EPYC).", "r²SCAN+rVV10 single point with density of states (6 atoms, 160 k-points, 1,280-point k-mesh for the density of states): 9 s on 16 vCPUs (AMD EPYC).", "r²SCAN+rVV10+SOC single point with density of states (6 atoms, 160 k-points, 1,280-point k-mesh for the density of states): 22 s on 16 vCPUs (AMD EPYC).", "Together these used 48 vCPU-minutes."]}}